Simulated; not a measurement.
{"formula": "LuTaO4", "space_group": "P2/c", "property": "core-level binding energy in X-ray photoemission", "of": {"line": "Ta 4f7/2"}, "method": {"name": "HSE06 without the valence electrons' spin–orbit coupling, with a core electron taken out of one atom in a supercell of 48 atoms, and the valence electrons relaxed (ΔSCF)", "program": "dft", "known_error": "In our tests without moments, this calculation in HSE06 put 15 measured lines of elements past Ti too low by 0.4 to 2.8 eV, so only differences between one element's crystals should be set against measurements."}, "notes": ["The hole leaves the supercell charged. The DFT code adds 0.57 eV for its periodic images, with the electrons' permittivity of 4.3 to 4.6 that it gives in r²SCAN.", "Counted from the valence band's top, an energy tells as much of that top as of the atom's charge, and a spectrum that is counted from the Fermi level would lie higher.", "By the DFT code's own estimate, its PAW data for the atom with the hole could move these energies by up to 0.25 eV.", "The energies are the calculation's own, with no measured line to set their scale. In the supercell, the DFT code's search for a lower state of the electrons was off. Satellites, vibrations and surfaces are left out.", "The remaining notes are on the crystal's structure and ground state.", "In a wide-gap oxide of Ti, V, Nb, Ta, Mo or W, the gap in r²SCAN is typically 0 to 15% below the measured edge of absorption, by our tests.", "With spin–orbit coupling a gap in r²SCAN is usually too narrow, so it needn't be nearer the real one than the gap without."], "values": {"binding_energy_from_the_valence_band_top_eV": 22.56, "counted_from": "the valence band's top"}, "structure": {"cell": {"a": 5.054, "b": 5.428, "c": 5.232, "beta": 96.04}, "sites": [["Lu", "2e", 0, 0.2309, 0.25], ["Ta", "2f", 0.5, 0.6967, 0.25], ["O", "4g", 0.2476, 0.0833, 0.595], ["O", "4g", 0.267, 0.4326, -0.0008]], "relaxed_in": "r²SCAN", "starting_structure": "a calculated one from the Materials Project"}, "ground_state": {"method": "r²SCAN", "program": "dft", "energy_above_hull_meV_per_atom": 0, "magnetic_order": "none"}, "notes_on_the_results": {"notes": ["The same calculation in plain r²SCAN gives 23.71 eV. Part of that difference is the core's own, and alike in all of the element's crystals."]}, "run_times": {"this_property": ["HSE06 single point (12 atoms, 32 k-points): 22 s on 16 vCPUs (AMD EPYC).", "r²SCAN DFPT permittivity and Born charges with their ground state (12 atoms, 72 k-points, 288-point k-mesh for the field's response in a reduced basis): 66 s on 16 vCPUs (AMD EPYC).", "pydefect, image-charge correction: 2 s on 4 vCPUs (AMD EPYC).", "HSE06 ΔSCF core-level binding energy from a ground state and a spin-polarised core-hole run (48 atoms, 2×2×2 k-mesh): 8.0 min on 16 vCPUs (AMD EPYC).", "r²SCAN single point (12 atoms, 32 k-points): 9 s on 4 vCPUs (Intel Xeon).", "r²SCAN ΔSCF core-level binding energy from a ground state and a spin-polarised core-hole run (48 atoms, 2×2×2 k-mesh): 26 s on 16 vCPUs (AMD EPYC).", "Together these used 2.7 vCPU-hours."]}}